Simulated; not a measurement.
{"formula": "RbF", "space_group": "Fm-3m", "property": "sound speeds, the Debye temperature, and rough estimates of the thermal conductivity", "method": {"name": "Christoffel's equation for sound, starting from the crystal as relaxed in LDA", "program": "dft", "run_in": "LDA", "by_quantity": ["Debye temperature, longitudinal speed of sound, transverse speed of sound: LDA, from the elastic constants"], "in_general": "The elastic constants, from strained cells in the ground state's own method, give the speeds and the Debye temperature. Cahill's model gives the conductivity of a glass, and Slack's formula a rough one for the crystal, with no scattering calculated and the anharmonicity guessed from Poisson's ratio. In our test on 51 measured crystals, with r²SCAN's elastic constants, Slack's was typically off by a factor of 2.6, either way. The ground state's own program gives the stresses. Our own scripts fit the elastic constants to them, and apply the published formulas."}, "values": {"longitudinal_sound_speed_of_a_polycrystal_in_km/s": 3.77, "shear_sound_speed_of_a_polycrystal_in_km/s": 1.97, "Debye_mean_of_the_sound_speeds_in_km/s": 2.13, "highest_sound_speed_in_any_direction_in_km/s": 4.41, "lowest_sound_speed_in_any_direction_in_km/s": 1.53, "acoustic_impedance_of_a_polycrystal_in_MRayl": 16.0, "Debye_temperature_from_the_elastic_constants_in_K": 232, "least_lattice_thermal_conductivity_at_300_K_by_Cahill's_model_in_W/(m_K)": 0.55, "lattice_thermal_conductivity_at_300_K_by_Slack's_formula_in_W/(m_K)": 3.4}, "structure": {"cell": {"a": 5.464}, "sites": [["Rb", "4a", 0, 0, 0], ["F", "4b", 0.5, 0.5, 0.5]], "relaxed_in": "LDA", "starting_structure": "a measured one from the Crystallography Open Database"}, "notes_on_the_results": {"notes": ["Sound, from the elastic constants by the DFT code's LDA: in a polycrystal 3.77 km/s lengthwise and 1.97 in shear, from a bulk modulus of 38.4 GPa, a shear modulus of 16.6 GPa and a density of 4.25 g/cm³. Its acoustic impedance is 16.0 MRayl.", "The three waves' speeds in km/s are 4.41, 1.53 and 1.53 along a. Over all directions they range from 1.53 to 4.41.", "Debye temperature: 232 K, from a mean speed of 2.13 km/s, which is over the single crystal's directions and weights the slowest waves most.", "Cahill's model gives 0.55 W/(m K) at 300 K for the conductivity that its lattice would have as a glass, which is roughly the least that it could have.", "Slack's formula gives 3.4 W/(m K) at 300 K, for 2 atoms in the primitive cell and a Grüneisen parameter of 1.84, which is only guessed from Poisson's ratio, 0.31. No scattering of phonons was calculated."]}, "run_times": {"this_calculation": ["LDA relaxation in a fixed cell for the elastic constants, 2 runs (2 atoms, 432 k-points, 1 step): 1 s each on 4 vCPUs (Intel Xeon)."]}}